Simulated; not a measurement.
{"formula": "SrRu3O9", "space_group": "P2_1/m", "property": "surface energy and work function", "of": {"face": "(0 1 0)", "terminations": ["SrO3, with 3 O at 1.55 Å beneath it as cut", "3 O, with 3 Ru at 0.30 Å beneath it as cut"]}, "method": {"name": "r²SCAN on a slab", "program": "dft", "known_error": "In our r²SCAN tests on four faces of Fe and Ni, work functions were 0.25 to 1.0 eV too low, and Fe's mean surface energy matched measurement; other magnets' are untested."}, "notes": ["The slab was started in the crystal's magnetic order, and no other was tried at the face.", "The surface stress is rough: in our test on one face of a metal, it went from 0.8 to 1.9 N/m with the mesh and the thickness.", "The moments are sizes, for each element's outermost atoms, however deep those lie. Each is within a sphere whose radius is about 0.4 of its atom's shortest bond, so a change in that bond at the face changes the value by that alone.", "The cut breaks 7.0 Ru–O (1.89 to 1.92 Å) and 7.0 Sr–O (2.49 to 2.54 Å) bonds per nm², for the two new faces together.", "The slab's two sides differ, so its energy and stress are their means, and any pair of numbers is in the order of the terminations.", "The slab is bare and stoichiometric. A learned potential (PET-OMat) chose its cut and starting positions, from which r²SCAN relaxed it, with its middle held. A reconstruction may have been missed, and no other thickness was tried.", "The remaining notes are on the crystal's structure and ground state.", "A non-collinear magnetic order, of which none was calculated, may be lower.", "Without a U, r²SCAN can turn an insulating oxide or halide with moments into a metal.", "r²SCAN can give a metal moments that are too large, or that the real one lacks, and can choose the wrong order."], "caution": "The crystal's structure or ground state is in some doubt; see the notes after the results.", "values": {"mean_surface_energy_J_per_m2": 0.91, "work_function_eV": [4.65, 5.57], "mean_tensile_surface_stress_averaged_over_directions_N_per_m": 1.0, "outer_atoms_move_out_from_slab_middle_A": [{"Sr": -0.06, "O": {"least": -0.22, "greatest": -0.08}}, {"O": {"least": 0.1, "greatest": 0.26}}], "moment_within_spheres_of_topmost_atoms_μB": [{"Ru": {"least": 0.15, "greatest": 0.95}}, {"Ru": 1.05}], "their_moment_within_spheres_in_the_crystal_μB": [{"Ru": 0.94}, {"Ru": 0.94}]}, "structure": {"cell": {"a": 5.444, "b": 7.406, "c": 7.882, "beta": 94}, "sites": [["Sr", "2e", 0.0367, 0.25, 0.4384], ["Ru", "2a", 0, 0, 0], ["Ru", "4f", 0.4672, 0.0019, 0.6951], ["O", "2e", 0.0685, 0.25, 0.99], ["O", "2e", 0.3815, 0.25, 0.6828], ["O", "2e", 0.4478, 0.25, 0.301], ["O", "4f", 0.1646, 0.5472, 0.7913], ["O", "4f", 0.2829, 0.5361, 0.4736], ["O", "4f", 0.3012, 0.5372, 0.1244]], "relaxed_in": "r²SCAN", "starting_structure": "a calculated one from the Alexandria database", "slab": {"atoms": 104, "thickness_A": 14.8, "surface_cell": {"a": 5.44, "b": 15.76, "gamma": 86.0}}}, "ground_state": {"method": "r²SCAN", "program": "dft", "energy_above_hull_meV_per_atom": 53, "magnetic_order": "antiferromagnetic"}, "notes_on_the_results": {"notes": ["Another cut of this face gives 0.87 J/m².", "The remaining notes are on the crystal's structure and ground state.", "The ground state leaves out spin–orbit coupling, which is strong on Ru, and can change or remove the moments, and with them the order and any gap."]}, "run_times": {"this_property": ["The learned potential PET-OMat, first guess at the structure, which DFT may not use (52 atoms): 12 s on 4 vCPUs (Intel Xeon).", "The learned potential PET-OMat, screening and relaxations of candidate slabs, 5 runs: from 14 s (at most 96 atoms) to 22 min (at most 162 atoms, 11 faces) on 16 vCPUs (AMD EPYC), summing to 29 min.", "r²SCAN relaxation in a fixed cell, 5 runs (spin-polarised, cell with vacuum): from 5.2 min (52 atoms, 35 k-points, 9 steps) to 18 min (104 atoms, 21 k-points, 8 steps) on 16 vCPUs, summing to 55 min.", "r²SCAN single point, 6 runs (spin-polarised): from 2.9 min (52 atoms, 400 k-points) to 14 min (104 atoms, 40 k-points, cell with vacuum) on 16 vCPUs (AMD EPYC), summing to 56 min.", "r²SCAN single point, 2 runs (52 atoms, spin-polarised): 8 s (360 k-points) and 9 s (400 k-points) on one H100 GPU.", "Together these used 37 vCPU-hours and 17 s of an H100.", "These runs were for 5 cuts of its faces together."]}}